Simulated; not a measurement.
{"formula": "Sc2NiAs", "space_group": "Amm2", "property": "plasma frequency and Fermi velocity", "method": {"name": "r²SCAN", "program": "The DFT code and BoltzTraP2 26.3.1", "known_error": "In our tests on 28 metals, its plasma frequencies missed the measured ones by 13% in the median and were mostly too high, most of all in the magnets Fe and FeSn, at 1.7 and 2.6 times the measured."}, "notes": ["BoltzTraP2 interpolated the bands from 475 irreducible k-points. The sums over the Fermi surface are at 300 K, without spin–orbit coupling. The plasma frequency is Drude's, unscreened. All electrons are taken to have one mean free path λ, which isn't calculated. Correlations that make electrons heavier are left out."], "structure": {"cell": {"a": 3.835, "b": 3.705, "c": 9.939}, "sites": [["Sc", "2a", 0, 0, 0], ["Sc", "2b", 0.5, 0, 0.2857], ["Ni", "2a", 0, 0, 0.7297], ["As", "2b", 0.5, 0, 0.5705]], "relaxed_in": "r²SCAN", "starting_structure": "a calculated one from the Alexandria database"}, "values": {"plasma_frequency_eV": 3.02, "rms_fermi_velocity_1e5_m_per_s": 3.75, "resistivity_times_mean_free_path_1e-16_ohm_m2": 21.3, "lowest_plasma_frequency_eV": 2.07, "highest_plasma_frequency_eV": 4.12, "resistivity_times_mean_free_path_along_best_axis_1e-16_ohm_m2": 12.4, "resistivity_times_mean_free_path_along_worst_axis_1e-16_ohm_m2": 38.2}, "ground_state": {"method": "r²SCAN", "program": "dft", "energy_above_hull_meV_per_atom": 36, "magnetic_order": "none"}, "notes_on_the_results": {"notes": ["The plasma frequency is 4.12 eV along b, 2.46 along a and 2.07 along c, with a root mean square of 3.02. On their own k-mesh, these sums have 0.44 states per eV and atom at the Fermi level.", "The resistivity times λ is 12.4 × 10⁻¹⁶ Ω m² along b, 29.7 along a and 38.2 along c, with a harmonic mean of 21.3."]}, "run_times": {"this_property": ["r²SCAN single point with band energies, 3 runs (4 atoms, 672 k-points): from 14 s (bands at 192 k-points) to 23 s (bands at 320 k-points) on 4 vCPUs (AMD EPYC), summing to 56 s.", "BoltzTraP2, band interpolation and Boltzmann transport, 2 runs (4 atoms, 3 bands): 5 s (192 irreducible k-points) and 6 s (475 irreducible k-points) on 4 vCPUs (Intel Xeon).", "Together these used 4.5 vCPU-minutes."]}}